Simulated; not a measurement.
{"formula": "EuCrPoO6", "space_group": "P-31c", "property": "magnetic ground state among collinear orders", "method": {"name": "r²SCAN", "program": "dft", "known_error": "On oxides and halides that come out as metals without a U in our tests, it told rightly whether a magnet has a net moment or is an antiferromagnet in 25 of 44, and gave moments to 32 of 38 that have no magnetic order."}, "notes": ["The moments are spins alone, and a site's is that within a sphere whose radius is about 0.4 of its atom's shortest bond.", "The values with spin–orbit coupling rest on a further run, with no atom moved and the spins started along c. All the others leave it out.", "Nearly all the compounds of Po from which the hull is built are copies of like elements' compounds, so a missing competing phase is likelier than usual.", "r²SCAN can make the volume of a compound of divalent Eu 5% too small. It also binds trivalent Eu too weakly, by about 0.6 eV for each Eu atom beyond its usual error, in our test against measurement.", "Plain r²SCAN's moments in the antiferromagnetic metals that we tested were about right where the measured ones are large, but 1 to 2 μB too high where those are about 2 μB or less. Plain r²SCAN also gives moments, small or large, to many metals that have no magnetic order.", "The ground state's band edges weren't searched for again with spin–orbit coupling, so its gap with that may be too wide. The ground state's two gaps alone don't show whether spin–orbit coupling has inverted the bands."], "caution": "Some of these results are doubtful; see the notes after them.", "values": {"magnetic_order": "antiferromagnetic", "kind_of_order_is_decided_in_this_method": true, "net_moment_μB_per_formula_unit": 0.0, "site_moments_μB": {"Eu": [6.12, -6.12], "Cr": [2.02, -2.02], "O": [0.06, -0.06, 0.02, -0.02]}, "with_spin_orbit": {"sizes_of_spin_moments_μB": {"Eu": 6.08, "Cr": 2.03}}, "without_it_on_the_same_k_points": {"sizes_of_spin_moments_μB": {"Eu": 6.12, "Cr": 2.02}}, "list_of_orders_from_another_structure_or_filling": [{"order": "the ground state's order (spins opposed in 2/3 of the Cr–Cr pairs at 5.26 Å, 2/3 at 5.92 Å, none of the Eu–Eu pairs at 5.08 Å and 1/3 of the Cr–Eu pairs at 3.96 Å)", "energy_meV_per_magnetic_atom": -57}, {"order": "spins opposed in 2/3 of the Cr–Cr pairs at 5.26 Å, 2/3 at 5.92 Å, none of the Eu–Eu pairs at 5.08 Å and 2/3 of the Cr–Eu pairs at 3.96 Å", "energy_meV_per_magnetic_atom": -42}, {"order": "spins opposed in 2/3 of the Cr–Cr pairs at 5.26 Å, 1/3 at 5.92 Å, all of the Eu–Eu pairs at 5.08 Å and half of the Cr–Eu pairs at 3.96 Å", "energy_meV_per_magnetic_atom": -41}, {"order": "parallel spins", "energy_meV_per_magnetic_atom": 0}, {"order": "Cr opposed to Eu (spins opposed in none of the Cr–Cr pairs at 5.26 Å, none at 5.92 Å, none of the Eu–Eu pairs at 5.08 Å and all of the Cr–Eu pairs at 3.96 Å)", "energy_meV_per_magnetic_atom": 64}]}, "structure": {"cell": {"a": 5.27, "c": 10.056}, "sites": [["Eu", "2b", 0, 0, 0], ["Cr", "2c", "1/3", "2/3", 0.25], ["Po", "2d", "2/3", "1/3", 0.25], ["O", "12i", -0.0196, 0.354, 0.6407]], "relaxed_in": "r²SCAN", "starting_structure": "a guess, made by putting other elements into another crystal's structure, with its cell estimated from like compounds, by learned potentials and a fit to DFT's volumes"}, "ground_state": {"method": "r²SCAN", "program": "dft", "energy_above_hull_meV_per_atom": 178}, "notes_on_the_results": {"notes": ["By their coarse meshes of k-points, the list's energies can be several meV off.", "The runs in the list of orders had another structure, spin state or filling of the orbitals than the ground state, so their energies don't measure the coupling of its spins.", "Its Eu has a moment of about 6 μB, which marks it as trivalent, or nearly so. The real trivalent ion has no moment in its ground state, since its orbital moment, which is left out here, cancels its spin. r²SCAN also puts its one empty majority-spin 4f level at or just above the Fermi level, which closes any real gap or makes it far too narrow.", "Cr spins are opposed in 2/3 of the Cr–Cr pairs at 5.27 Å and in 2/3 at 5.88 Å. Eu spins are parallel out to 5.03 Å, and opposed in 2/3 of the Eu–Eu pairs at 5.27 Å and in 2/3 at 7.28 Å. The spins form (100) layers 1.5 Å apart, three up and three down.", "This is the lowest state found from 12 collinear starts. The list's distances and energies, per Eu or Cr atom, are from rougher runs with fewer k-points, on the structure to which parallel spins first relaxed. With the two compared states relaxed and with the full k-points, this state lies 33 meV per Eu or Cr atom below parallel spins. The list leaves out further states, from −6.7 up.", "Parallel spins gain 34 meV per Eu or Cr atom on leaving the crystal's symmetry, under which the electrons share a degenerate level's orbitals equally. That comes from filling some of those orbitals rather than others, together with the distortion, and mostly from the filling if the atoms hardly move. The comparison of the orders allows for it.", "In its magnetic order, a distortion strains the crystal by up to 0.5% and shifts atoms by up to 0.03 Å, which is averaged out in the structure that is given. Before that averaging, Cr has 6 O (2 at 1.93, 2 at 1.95 and 2 at 1.96 Å).", "r²SCAN puts europium's filled 4f states too high, which often closes a gap. In that functional the crystal's electrons nearly fill whole bands, so the real one may well be a semiconductor."]}}